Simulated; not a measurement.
{"formula": "Bi2ZnTiO6", "space_group": "I4mm", "property": "Bader charges", "method": {"name": "r²SCAN, with Bader's analysis of the density", "program": "our DFT code", "known_error": "In our tests on over 100 crystals, our DFT code's and VASP's mean charges of an element differed by 0.01 e in the median, and by about 0.3 e at most, in perchlorates, where our DFT code's match a calculation with all the electrons."}, "notes": ["Sites are numbered by element in the order of the structure's list, and are given only where an element's atoms differ by 0.05 e or more.", "A Bader charge is not an oxidation state: in a salt it's usually smaller, and in an alloy it also counts how the atoms share the space.", "Our own script averages the atoms' charges, and gives any maximum of the density on a bond between two like atoms of a non-metal or metalloid to those atoms.", "The values leave out spin–orbit coupling.", "The remaining notes are on the crystal's structure and ground state.", "The gap in r²SCAN is typically 20 to 30% too narrow, by our tests.", "With spin–orbit coupling a gap in r²SCAN is usually too narrow, so it needn't be nearer the real one than the gap without."], "values": {"mean_charges_e": {"Bi": 1.95, "Zn": 1.34, "Ti": 2.27, "O": -1.25}, "charges_of_unlike_sites_e": {"O1": -1.32, "O2": -1.2, "O3": -1.25}, "mean_basin_volumes_Å3": {"Bi": 18.9, "Zn": 9.9, "Ti": 7.2, "O": 13.1}}, "structure": {"cell": {"a": 5.288, "c": 9.523}, "sites": [["Bi", "4b", 0, 0.5, 0], ["Zn", "2a", 0, 0, 0.2315], ["Ti", "2a", 0, 0, 0.6988], ["O", "2a", 0, 0, 0.4289], ["O", "2a", 0, 0, 0.8843], ["O", "8c", 0.2497, 0.2497, 0.6404]], "relaxed_in": "r²SCAN", "starting_structure": "a calculated one from the Open Quantum Materials Database"}, "ground_state": {"method": "r²SCAN", "program": "our DFT code", "energy_above_hull_meV_per_atom": 50, "magnetic_order": "none"}, "notes_on_the_results": {"notes": ["The remaining notes are on the crystal's structure and ground state.", "Another structure of this formula, one from the Materials Project in space group Cm, lies 15 meV per atom below the crystal."]}, "run_times": {"this_property": ["Our DFT code, r²SCAN single point with Bader charges (10 atoms, 288 k-points): 16 s on 4 vCPUs (AMD EPYC)."]}}